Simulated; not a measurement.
{"formula": "K3ZnFe2F9", "space_group": "C2", "property": "altermagnetism and spin splitting", "method": {"name": "r²SCAN+U (U = 2.5 eV on Fe)", "program": "dft", "known_error": "Its classing of a given order agreed with a second analysis for all 137 antiferromagnets in our tests, and r²SCAN overstated the largest splitting by 40% in the one metal that we set against photoemission (Yang et al., arXiv:2405.12575)."}, "notes": ["The remaining notes are on the crystal's structure and ground state.", "In our tests on five chlorides and bromides, the gap in r²SCAN with a U was up to 1.5 eV too narrow. We have tested no fluoride, whose gap may be several eV too narrow.", "r²SCAN+U can choose the wrong magnetic order, or give one to a crystal that really has none.", "With a U, an order of the d orbitals can distort a crystal far more than it really does."], "structure": {"cell": {"a": 10.074, "b": 5.77, "c": 7.099, "beta": 90.69}, "sites": [["K", "2a", 0, 0, 0], ["K", "4c", 0.1658, 0.5078, 0.3346], ["Zn", "2b", 0, 0.0081, 0.5], ["Fe", "4c", 0.1673, 0.503, 0.8312], ["F", "2a", 0, 0.4954, 0], ["F", "4c", 0.084, 0.7661, 0.6656], ["F", "4c", 0.0854, 0.2629, 0.6616], ["F", "4c", 0.1613, 0.0116, 0.335], ["F", "4c", 0.2491, 0.7368, 0.0034]], "relaxed_in": "r²SCAN+U (U = 2.5 eV on Fe)", "starting_structure": "a calculated one from the Alexandria database"}, "values": {"is_altermagnet": true, "largest_spin_moment_within_a_sphere_μB": 3.43, "wave_type": "d", "mean_splitting_in_the_top_1_eV_of_filled_states_eV": 0.012, "mean_splitting_in_the_bottom_1_eV_of_empty_states_eV": 0.036, "largest_splitting_in_those_filled_states_eV": 0.032, "is_clearly_below_other_sorts_of_order": true, "best_other_order_less_best_altermagnet_meV_per_magnetic_atom": 0.9}, "ground_state": {"method": "r²SCAN+U", "program": "dft", "energy_above_hull_meV_per_atom": 2, "magnetic_order": "antiferromagnetic"}, "notes_on_the_results": {"notes": ["In the calculated order, spins are opposed in all of the Fe–Fe pairs at 4.09 Å and in all at 4.16 Å. The real crystal's pattern can be another.", "It is an altermagnet, of d-wave type. No translation or inversion takes one spin's atoms to the other's, but a twofold rotation does. So the two spins' bands are split, with a sign that changes across two surfaces through Γ. Of the orders that were searched, the best that isn't an altermagnet lies 0.9 meV per Fe higher. That compares the best order of each sort on the structure and k-points of the search's rougher runs, and so leaves out what each gains by relaxing. An order that alternates from cell to cell is no altermagnet. For each of the 5 distinct ways to double the cell, the one that is most like this order was also run, with no atom moved from this order's own relaxed structure. The lowest of those, which alternates across the (001) planes, lies 0.9 meV per Fe higher. The energy that is given for the best other order counts the lowest of the doubled cells too.", "The splittings leave out spin–orbit coupling, and are between each band and the same band of the other spin at its k-point. A mean splitting is over a mesh of 1,009 k-points that is skewed to keep off the planes where symmetry allows no splitting. The largest splitting found in the top 1 eV of the filled states is 0.032 eV, between −0.03 and 0.00 eV from the valence top, at a point near k = (0.5, 0.5, −0.4). Bands are paired in order of energy, which understates a splitting where they cross. Here k is in the reciprocal axes of the conventional cell.", "Its class and wave type belong to the distorted crystal, and can be others in space group P-3m1, with which the relaxation began.", "The remaining notes are on the crystal's structure and ground state.", "The crystal's relaxation began in space group P-3m1 with 15 atoms in the primitive cell, and didn't keep that symmetry."]}, "run_times": {"this_property": ["r²SCAN+U single point with band energies (15 atoms, 240 k-points, bands at 504 k-points, spin-polarised): 2.1 min on 16 vCPUs (Intel Xeon).", "r²SCAN+U single point, 6 runs (spin-polarised): from 38 s to 1.8 min (both of those: 30 atoms, 72 k-points) on 16 vCPUs (Intel Xeon), summing to 7.2 min.", "Together these used 2.5 vCPU-hours."]}}